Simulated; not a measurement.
{"formula": "RbNaAlF6", "space_group": "P312", "property": "band gap", "method": {"name": "HSE06, without phonons or spin–orbit coupling", "program": "The DFT code, with its own PAW data", "known_error": "We have no test on such magnets, and in our tests on 44 magnetic insulators of 3d metals HSE06 missed the measured gap by 0.7 eV on average."}, "notes": ["The remaining notes are on the crystal's structure and ground state.", "r²SCAN can give a metal moments that are too large, or that the real one lacks, and can choose the wrong order."], "caution": "The crystal's structure or ground state is in some doubt; see the notes after the results.", "structure": {"cell": {"a": 5.603, "c": 5.688}, "sites": [["Rb", "1a", 0, 0, 0], ["Na", "1d", "1/3", "2/3", 0.5], ["Al", "1f", "2/3", "1/3", 0.5], ["F", "6l", 0.4104, 0.0631, 0.6804]], "relaxed_in": "r²SCAN", "starting_structure": "a calculated one from the Alexandria database"}, "values": {"band_gap_eV": 0.91, "gap_type": null, "least_direct_gap_eV": null, "sizes_of_the_largest_moments_within_atomic_spheres_μB": {"F": 0.18}}, "ground_state": {"method": "r²SCAN", "program": "dft", "energy_above_hull_meV_per_atom": 125, "band_gap_eV": 0.0, "magnetic_order": "ferromagnetic", "kind_of_order_is_decided_in_this_method": false}, "notes_on_the_results": {"notes": ["By itself the majority spin has a gap of 9.43 eV, and the minority spin one of 0.91.", "The band edges were sought over the whole zone, but the least direct gap wasn't.", "HSE06's state is the lowest that the DFT code found in a search among other orbitals, spin states and valences, in the ground state's cell and magnetic order.", "It lies 24 meV per atom below the state that HSE06 reaches without a search, which has no gap.", "Its electrons have less symmetry than the structure, which wasn't relaxed in that state.", "A distortion would probably widen the gap.", "The search can miss a lower state, and doesn't try orders of the charges or orbitals that need a larger cell.", "The gap is from a k-mesh of 125 points, and changes by under 1% on one of 343.", "The structure was relaxed as a metal's, since r²SCAN leaves it no gap.", "The remaining notes are on the crystal's structure and ground state.", "The magnetic order is undecided, since the lowest states are too close to rank with confidence.", "The crystal's carriers and moments are those of holes in its anions' p bands. A functional without exact exchange spreads such holes too far, and so can a hybrid on the same symmetric structure. A real crystal would probably trap them, on single anions or in bonds between two, and not be a magnetic metal."]}, "run_times": {"this_property": ["HSE06 single point (9 atoms, 5×5×5 k-mesh, spin-polarised): 56 s on 16 vCPUs (Intel Xeon).", "HSE06 search for a lower state of the electrons (9 atoms, 5×5×5 k-mesh, spin-polarised): 6.6 min on 16 vCPUs (Intel Xeon).", "HSE06 single point with a search for the band edges (9 atoms, 5×5×5 k-mesh, spin-polarised): 60 s on 16 vCPUs (Intel Xeon).", "HSE06 single point with a search for the band edges, on a denser k-mesh (9 atoms, 7×7×7 k-mesh, spin-polarised): 2.7 min on 16 vCPUs (Intel Xeon).", "Together these used 3.0 vCPU-hours."]}}